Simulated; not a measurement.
{"formula": "Mg14CoFeO16", "space_group": "P4/mmm", "property": "refractive index and optical absorption", "method": {"name": "r²SCAN+U by independent particles, moved to HSE06's gap, without excitons, local fields, phonons or spin–orbit coupling", "program": "dft", "known_error": "We have no test on magnets, and in our tests on 54 other crystals with direct gaps over 1.2 eV, it missed the refractive index measured below the gap by 3% on average."}, "notes": ["In a magnet one shift for all transitions is crude, and those within an ion's own shell, which colour many such crystals, are missing. Its magnetic order, with its orbitals, has less symmetry than the given structure, and so adds to any difference between polarisations. Domains, or warmth, would average that part out.", "The onsets share the error of HSE06's gap. In our tests on 44 magnetic insulators of 3d metals, HSE06 missed the measured gap, mostly an edge of absorption, by 0.7 eV on average, and was usually too wide.", "The remaining notes are on the crystal's structure and ground state.", "In our tests on oxides, the gap in r²SCAN with a U missed measured ones by 0.5 eV on average, and was about as often too wide as too narrow.", "r²SCAN+U can choose the wrong magnetic order, or give one to a crystal that really has none."], "caution": "Some of these results are doubtful; see the notes after them.", "structure": {"cell": {"a": 8.451, "c": 4.203}, "sites": [["Mg", "2e", 0, 0.5, 0.5], ["Mg", "4k", 0.25, 0.25, 0.5], ["Mg", "4l", 0.2495, 0, 0], ["Mg", "4n", 0.2473, 0.5, 0], ["Co", "1b", 0, 0, 0.5], ["Fe", "1d", 0.5, 0.5, 0.5], ["O", "1a", 0, 0, 0], ["O", "1c", 0.5, 0.5, 0], ["O", "2f", 0, 0.5, 0], ["O", "4j", 0.2502, 0.2502, 0], ["O", "4m", 0.2523, 0, 0.5], ["O", "4o", 0.2441, 0.5, 0.5]], "relaxed_in": "r²SCAN+U (U = 2.3 eV on Co and 2.5 eV on Fe)", "starting_structure": "a calculated one from the Materials Project"}, "values": {"refractive_index_at_long_wavelengths": 1.75, "electronic_permittivity": 3.05, "refractive_index_at_589_nm": 1.77, "refractive_index_at_589_nm_by_polarisation": {"across c": 1.76, "along c": 1.78}, "birefringence_at_long_wavelengths": 0.015, "birefringence_at_589_nm": 0.018, "abbe_number": 53, "onset_of_direct_absorption_at_1_per_μm_eV": 5.14, "onset_above_band_gap_eV": 1.84, "onset_of_direct_absorption_at_10_per_μm_eV": 5.93, "direct_absorption_at_589_nm_per_μm": 0, "efficiency_of_an_ideal_solar_cell_0.5_μm_thick_by_direct_absorption_percent": 0.0}, "ground_state": {"method": "r²SCAN+U", "program": "dft", "energy_above_hull_meV_per_atom": 11, "magnetic_order": "antiferromagnetic"}, "notes_on_the_results": {"notes": ["Every transition is moved up by 0.83 eV, which makes the least direct gap 3.30 eV, as in HSE06. That is also its band gap. The calculated cell, of 64 atoms, is nearly 32 copies of a smaller one, whose bands it folds together, so the least direct gap here may be an indirect gap of that smaller cell.", "The transition across r²SCAN+U's least direct gap is forbidden or nearly so: its Kane energy 2|p|²/m is under 0.01 eV. The first transition at that point whose mean Kane energy is 1 eV or more lies 2.81 eV higher.", "Direct absorption that is under 1 per μm, but can still matter in a thick piece, begins at the least direct gap of 3.30 eV.", "Some polarisation reaches 1 per μm at 4.57 eV, but from 4.63 to 5.12 eV none does, and only at 5.58 eV do they all. By axis, it is first reached at 4.59 eV across c and 5.58 eV along c. In between, the strongest absorption falls back to 0.07 per μm, at 5.27 eV.", "Up to 10 eV, the mean ε₂, smoothed by 0.1 eV, has peaks of 0.87 at 6.1 eV and 1.7 at 7.7 eV.", "A weaker band lies below the main absorption, and the onset at 1 per μm may be either's.", "The remaining notes are on the crystal's structure and ground state.", "The lowest calculated mixture of competing phases rests on the fitted energy of Co, with which that metal's compounds are usually off by 0.1 eV for each of its atoms, and seldom by over 0.3. Alloys and other metal-rich compounds of Co are left out in r²SCAN+U, and one of them might lower the mixture."]}, "run_times": {"this_property": ["HSE06 single point with band energies (64 atoms, 12 k-points, bands at 4 k-points, spin-polarised): 2.4 min on 32 vCPUs (AMD EPYC).", "r²SCAN+U single point with independent-particle optics (64 atoms, 80 k-points, 438 bands, k·p interpolation between the k-points, spin-polarised): 4.8 min on 16 vCPUs (AMD EPYC).", "r²SCAN+U single point with independent-particle optics (64 atoms, 80 k-points, 1 k-point for the optics, 102 empty bands, spin-polarised): 1.9 min on 16 vCPUs (AMD EPYC).", "Together these used 3.0 vCPU-hours."]}}